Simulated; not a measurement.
{"formula": "SrMg6Ge2", "space_group": "P4/mmm", "property": "electric field gradients and quadrupole couplings", "method": {"name": "r²SCAN", "program": "dft", "known_error": "In our tests on 74 crystals, 83 quadrupole couplings of various elements lay typically 10% from the measured ones, and within 25% four times in five, though small ones can be far off."}, "caution": "Some of these results are doubtful; see the notes after them.", "values": {"sites": null}, "structure": {"cell": {"a": 4.468, "c": 10.418}, "sites": [["Sr", "1a", 0, 0, 0], ["Mg", "1b", 0, 0, 0.5], ["Mg", "1d", 0.5, 0.5, 0.5], ["Mg", "4i", 0, 0.5, 0.2803], ["Ge", "2h", 0.5, 0.5, 0.1269]], "relaxed_in": "r²SCAN", "starting_structure": "a calculated one from the Alexandria database"}, "ground_state": {"method": "r²SCAN", "program": "dft", "energy_above_hull_meV_per_atom": 51, "magnetic_order": "none"}, "notes_on_the_results": {"notes": ["The gradients are for atoms at rest. Vzz is the tensor's principal value of largest size, in 10²¹ V/m², and η its asymmetry. C_Q is the size of eQVzz/h, for ²⁵Mg, which has spin 5/2 and Q = +199 mb (Stone, IAEA, INDC(NDS)-0833, 2021). A site's number counts its element's sites in the structure's order. None is given as a value, since a gradient at Mg didn't settle.", "At Mg1, Vzz = −0.49 along c and η = 0, so ²⁵Mg has C_Q = 2.37 MHz and its highest NQR line at 0.710 MHz.", "The gradient at Mg2 didn't settle, since its Vzz of about +0.06 changes by 0.10 on a coarser mesh of k-points.", "At Mg3, Vzz = −0.87 at right angles to c and η = 0.89, so ²⁵Mg has C_Q = 4.18 MHz and its highest NQR line at 1.13 MHz.", "Vzz at other sites: Sr +1.23, Ge +11.1.", "At another element's site that isn't called unsure, a coarser mesh of k-points may change the gradient by up to a quarter, or by 0.04 × 10²¹ V/m² where it is small."]}, "run_times": {"this_property": ["r²SCAN single point with electric field gradients (9 atoms, 1,960 k-points): 11 s on 16 vCPUs (AMD EPYC).", "r²SCAN single point with electric field gradients (9 atoms, 864 k-points): 17 s on 4 vCPUs (AMD EPYC).", "Together these used 4.1 vCPU-minutes."]}}